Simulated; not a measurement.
{"formula": "LaCo2", "space_group": "P6/mmm", "property": "Bader charges", "method": {"name": "r²SCAN, with Bader's analysis of the density", "program": "our DFT code", "known_error": "In our tests on over 100 crystals, our DFT code's and VASP's mean charges of an element differed by 0.01 e in the median, and by about 0.3 e at most, in perchlorates, where our DFT code's match a calculation with all the electrons."}, "notes": ["A Bader charge is not an oxidation state: in a salt it's usually smaller, and in an alloy it also counts how the atoms share the space.", "Our own script averages the atoms' charges, and gives any maximum of the density on a bond between two like atoms of a non-metal or metalloid to those atoms.", "Electrons between the atoms, as in an electride, count as an atom's unless the density has a maximum there.", "The remaining notes are on the crystal's structure and ground state.", "r²SCAN puts the magnetic metals Cr, Fe and Co too low in energy beside many of their compounds, so one that has been made can seem unstable, most of all where that element is among its competing phases.", "r²SCAN can give a metal moments that are too large, or that the real one lacks, and can choose the wrong order."], "values": {"mean_charges_e": {"La": 1.4, "Co": -0.7}, "mean_basin_volumes_Å3": {"La": 22.2, "Co": 18.5}}, "structure": {"cell": {"a": 3.971, "c": 4.34}, "sites": [["La", "1a", 0, 0, 0], ["Co", "2d", "1/3", "2/3", 0.5]], "relaxed_in": "r²SCAN", "starting_structure": "a calculated one from the Alexandria database"}, "ground_state": {"method": "r²SCAN", "program": "our DFT code", "energy_above_hull_meV_per_atom": 52, "magnetic_order": "antiferromagnetic"}, "run_times": {"this_property": ["Our DFT code, r²SCAN single point with Bader charges (6 atoms, 882 k-points, spin-polarised): 56 s on 4 vCPUs (AMD EPYC)."]}}